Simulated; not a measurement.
{"formula": "K3Cu(CN)4", "space_group": "R3c", "property": "Pockels effect", "method": {"name": "r²SCAN perturbation theory for χ⁽²⁾, the Raman tensors, the Born charges and the vibrations at Γ, in a clamped cell at 0 K and at low optical frequency", "program": "The DFT code, with our own scripts for combining those by Veithen, Gonze and Ghosez's formula", "known_error": "In our tests on ten bulk crystals with gaps over 1.5 eV in r²SCAN, a main entry was typically 16% from the measured one and 0.6 to 1.3 times it, but three or four times off against films of AlN and GaN, and other entries were rougher."}, "notes": ["r is in Voigt's notation, with x along a and z along c. Symmetry gives the entries that aren't listed, and all change sign in the inverted crystal.", "Each largest value is over all polarisations of the light and directions of the field. The field's sense, which isn't given, is the one that makes r positive, and its parts' signs follow that.", "A field E changes the refractive index n by −n³rE/2.", "The remaining notes are on the crystal's structure and ground state.", "The gap in r²SCAN is typically 20 to 30% too narrow, by our tests."], "values": {"largest_r_pm_per_V": 1.93, "largest_n3r_pm_per_V": 7.62, "largest_n3r_over_the_permittivity_along_the_field_pm_per_V": 1.44, "of_the_largest_r": {"light_polarised": "at θ = 87° from z and φ = 30° from x", "field": "at θ = 39° from z and φ = 30° from x", "electrons_part_pm_per_V": 0.79, "ions_part_pm_per_V": 1.14, "clamped_permittivity_along_the_field": 5.5, "vibrations_that_give_most": [{"frequency_cm-1": 66, "part_pm_per_V": 0.82, "kinetic_energy": "61% on K, 18% on Cu and 14% on N"}, {"frequency_cm-1": 48, "part_pm_per_V": 0.69, "kinetic_energy": "65% on K, 15% on Cu and 12% on N"}]}, "of_the_largest_n3r_over_the_permittivity": {"light_polarised": "along a", "field": "at θ = 24° from z and φ = 90° from x", "refractive_index": 1.58, "r_pm_per_V": 1.87, "electrons_part_pm_per_V": 0.81, "ions_part_pm_per_V": 1.06, "clamped_permittivity_along_the_field": 5.12, "vibrations_that_give_most": [{"frequency_cm-1": 66, "part_pm_per_V": 0.96, "kinetic_energy": "61% on K, 18% on Cu and 14% on N"}, {"frequency_cm-1": 183, "part_pm_per_V": -0.49, "kinetic_energy": "59% on N and 36% on K"}]}, "r_pm_per_V": {"r33": 1.68, "r13": -1.51, "r22": 1.19, "r51": -0.23}, "electrons_parts_pm_per_V": {"r33": 0.82, "r13": -0.8, "r22": 0.19, "r51": -0.81}, "ions_parts_pm_per_V": {"r33": 0.86, "r13": -0.71, "r22": 1.0, "r51": 0.58}, "refractive_indices_for_light_polarised": {"across c": 1.58, "along c": 1.571}}, "measured": ["Measured: refractive index 1.5215 (at 589 nm, in the basal plane).", "Measured: refractive index 1.519 (at 589 nm, along c)."], "structure": {"cell": {"a": 9.64, "c": 17.042}, "sites": [["K", "18b", 0.044, 0.4275, 0], ["Cu", "6a", 0, 0, 0.0567], ["C", "6a", 0, 0, 0.1712], ["C", "18b", 0.0171, 0.1971, 0.5198], ["N", "6a", 0, 0, 0.2399], ["N", "18b", 0.0107, 0.3803, 0.1684]], "relaxed_in": "r²SCAN", "starting_structure": "a calculated one from the Materials Project"}, "ground_state": {"method": "r²SCAN", "program": "dft", "energy_above_hull_meV_per_atom": 44, "magnetic_order": "none"}, "notes_on_the_results": {"notes": ["The electrons' response keeps r²SCAN's own gap, which is about 4.4 eV on its k-mesh, though a mesh can miss the band edges. The cell is clamped, as above its acoustic resonances, so the part that a piezoelectric strain adds is left out.", "An assumed error of 0.06 eV/Å² in the force constants could change the largest r by about 0.43 pm/V.", "The product n³r is largest for about the same light and field as r.", "An assumed error of 0.06 eV/Å² in the force constants could change the r in the largest n³r over the permittivity by about 0.35 pm/V.", "The CN groups are held in one orientation here. In a real crystal such groups often turn or are disordered, which can average their share of the effect away. Copper's filled 3d levels lie too high in r²SCAN, which often makes the gap far too narrow, so the electrons' response may be several times too large."]}, "run_times": {"this_property": ["r²SCAN DFPT Raman tensors and χ⁽²⁾ with their ground state (24 atoms, 2×2×2 k-mesh, 3×3×3 k-mesh for the density and further k-points of its own for the field's response): 47 s on 16 vCPUs (Intel Xeon).", "r²SCAN DFPT Γ-point phonons, permittivity and Born charges with their ground state (24 atoms, 3×3×3 k-mesh, further k-points of its own for the field's response): 51 s on 16 vCPUs (AMD EPYC).", "Together these used 26 vCPU-minutes."]}}